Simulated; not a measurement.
{"formula": "C20H28CoNa2O26", "space_group": "P-1", "property": "effective masses", "method": {"name": "r²SCAN+U+rVV10 without spin–orbit coupling or phonons, as the bare bands' conductivity masses, averaged over each edge's carriers at 300 K", "program": "The DFT code and BoltzTraP2 26.3.1"}, "notes": ["A carrier's mass is the harmonic mean over directions.", "The distance to the next band is the least at one k-point, among the states within 0.1 eV of the edge.", "A density-of-states mass is that of one band with both spins which would hold as many carriers.", "The moments are held in their order, which a real crystal may have lost at 300 K. Another order, even of nearly the same energy, can halve or double a heavy mass.", "Values are capped at 50 mₑ. A heavier mass is only rough, and the interpolation's noise can make it far too light.", "These masses can depend strongly on the U, and with the same U two codes differed by a quarter in one of our tests. Real carriers in such a crystal may hop as small polarons, which are left out.", "Coordinates of k are in the reciprocal axes of the conventional cell.", "The remaining notes are on the crystal's structure and ground state.", "In our tests on oxides, the gap in r²SCAN with a U missed measured ones by 0.5 eV on average, and was about as often too wide as too narrow.", "r²SCAN+U+rVV10 can choose the wrong magnetic order, or give one to a crystal that really has none.", "With a U, an order of the d orbitals can distort a crystal far more than it really does."], "caution": "Some of these results are doubtful; see the notes after them.", "structure": {"cell": {"a": 7, "b": 10.229, "c": 10.647, "alpha": 86.66, "beta": 71.75, "gamma": 78.1}, "sites": [["Na", "2i", 0.3179, 0.6727, 1], ["Co", "1a", 0, 0, 0], ["H", "2i", 0.0364, 0.1601, 0.5019], ["H", "2i", 0.0409, 0.0611, 0.7399], ["H", "2i", 0.0606, 0.2265, 0.0773], ["H", "2i", 0.1227, 0.4982, 0.7484], ["H", "2i", 0.1391, 0.2243, 0.9212], ["H", "2i", 0.2125, 0.9368, 0.7403], ["H", "2i", 0.2377, 0.3994, 0.0766], ["H", "2i", 0.2928, 0.0646, 0.2543], ["H", "2i", 0.3122, 0.3985, 0.9235], ["H", "2i", 0.3337, 0.9388, 0.0772], ["H", "2i", 0.3704, 0.5013, 0.2674], ["H", "2i", 0.4091, 0.9394, 0.9215], ["H", "2i", 0.4585, 0.9377, 0.2552], ["H", "2i", 0.4637, 0.8415, 0.504], ["C", "2i", 0.0388, 0.2784, 0.3286], ["C", "2i", 0.1089, 0.6131, 0.5781], ["C", "2i", 0.1321, 0.722, 0.3431], ["C", "2i", 0.1775, 0.4988, 0.6417], ["C", "2i", 0.1812, 0.6141, 0.4383], ["C", "2i", 0.3115, 0.3853, 0.5776], ["C", "2i", 0.3152, 0.5006, 0.3742], ["C", "2i", 0.3628, 0.2754, 0.6706], ["C", "2i", 0.3831, 0.3861, 0.4378], ["C", "2i", 0.4692, 0.7204, 0.6575], ["O", "2i", 0.0197, 0.8373, 0.3894], ["O", "2i", 0.0311, 0.2019, 0.9986], ["O", "2i", 0.093, 0.3025, 0.2082], ["O", "2i", 0.0961, 0.9977, 0.7981], ["O", "2i", 0.1035, 0.1664, 0.3752], ["O", "2i", 0.1975, 0.6999, 0.224], ["O", "2i", 0.2974, 0.2992, 0.7914], ["O", "2i", 0.3032, 0.9122, 0.9986], ["O", "2i", 0.3272, 0.4372, 0.0004], ["O", "2i", 0.4047, 0.0005, 0.1954], ["O", "2i", 0.4047, 0.8365, 0.6122], ["O", "2i", 0.4109, 0.6964, 0.7758], ["O", "2i", 0.4701, 0.1625, 0.6233]], "relaxed_in": "r²SCAN+U+rVV10 (U = 2.3 eV on Co)", "starting_structure": "a measured one from the Crystallography Open Database"}, "values": {"electron_mass_mₑ": 6.3, "electron_masses_by_direction_mₑ": {"along a": 2.3, "normal to the ab plane": 36, "normal to the ac plane": "over 50"}, "electron_density_of_states_mass_mₑ": 6.8, "effective_density_of_conduction_states_at_300_K_per_cm3": 4.4e+20, "conduction_bottom_at": "zone-boundary point k = (0, 0.5, 0)", "distance_to_the_next_conduction_band_of_its_spin_eV": 0.33, "distance_to_the_conduction_bottom_of_the_other_spin_eV": 0.0, "hole_mass_mₑ": "over 50", "hole_masses_by_direction_mₑ": {"at 23° from [1−10]": "over 50", "at 16° from [110]": "over 50", "at 12° from c": "over 50"}, "hole_density_of_states_mass_mₑ": 14, "effective_density_of_valence_states_at_300_K_per_cm3": 1.3e+21, "valence_top_at": "zone-boundary point k = (0, 0.5, −0.5)", "distance_to_the_next_valence_band_of_its_spin_eV": 0.3, "distance_to_the_valence_top_of_the_other_spin_eV": 0.58}, "ground_state": {"method": "r²SCAN+U+rVV10", "program": "dft", "energy_above_hull_meV_per_atom": 89, "magnetic_order": "ferromagnetic", "kind_of_order_is_decided_in_this_method": false}, "notes_on_the_results": {"notes": ["Electrons, whose edge lies at the zone-boundary point k = (0, 0.5, 0): 2.26 mₑ along a, 35.5 normal to the ab plane and 300 normal to the ac plane, with a harmonic mean of 6.33. Their density-of-states mass, that of one band with both spins which would hold as many carriers as all their valleys do, is 6.75 mₑ. At the edge's own wavevector, the next band of its spin lies 0.49 eV higher. Among the states within 0.1 eV of the edge, that vertical distance falls to about 0.33 eV. The other spin's edge lies at about the same level.", "The valence band comes within 0.02 eV of its top at the zone-boundary point k = (0, 0.5, 0) too.", "Holes, whose edge lies at the zone-boundary point k = (0, 0.5, −0.5): 1400 mₑ at 23° from [1−10], 3400 at 16° from [110] and 4300 at 12° from c, with a harmonic mean of 2400. Their band comes within 0.02 eV of that edge at the zone-boundary point k = (0, 0.5, 0), where the gap counts as direct. Their density-of-states mass, that of one band with both spins which would hold as many carriers as all their valleys do, is 13.6 mₑ. At the edge's own wavevector, the next band of its spin lies 0.31 eV lower. Among the states within 0.1 eV of the edge, that vertical distance falls to about 0.30 eV. The other spin's edge lies about 0.58 eV lower.", "The remaining notes are on the crystal's structure and ground state.", "Its volume ends 6% smaller than in the measured structure from which it began. The calculation leaves out thermal and zero-point expansion.", "The crystal's relaxation began in space group C2/m with 77 atoms in the primitive cell, and didn't keep that symmetry.", "The magnetic order is undecided, since the lowest states are too close to rank with confidence. The spins lie 7.0 Å or more apart and hardly couple, so they would be paramagnetic at all but the lowest temperatures."], "on_the_method": {"known_error": "We have no test on magnets or on bands as narrow as its electrons' and holes', whose masses depend strongly on the functional and the U, and whose real carriers often hop as small polarons."}}, "run_times": {"this_property": ["r²SCAN+U+rVV10 single point with band energies, 5 runs (77 atoms, 72 k-points, spin-polarised): from 78 s (bands at 1 k-point) to 6.8 min (bands at 320 k-points) on 16 vCPUs (AMD EPYC), summing to 21 min.", "BoltzTraP2, band interpolation and Boltzmann transport (77 atoms, 6 bands, 301 irreducible k-points): 2 s on 4 vCPUs (AMD EPYC).", "Together these used 5.7 vCPU-hours."]}}